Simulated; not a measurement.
{"formula": "Mn4O7", "space_group": "P-1", "property": "band gap and magnetic moments under pressure", "method": {"name": "r²SCAN+U (U = 1.7 eV on Mn), from cells of slightly less and more volume with the shape and atoms relaxed, at 0 K", "program": "dft", "known_error": "In our tests of r²SCAN on nine mostly stiff crystals without moments, the gap's dE/d ln V was on average 1.0 eV from the measured one and its dE/dP 7 meV per GPa, though a soft crystal's error per GPa can be many times that, and those tests say nothing of a magnet's slopes."}, "notes": ["The remaining notes are on the crystal's structure and ground state.", "In our tests on oxides, the gap in r²SCAN with a U missed measured ones by 0.5 eV on average, and was about as often too wide as too narrow.", "r²SCAN+U can choose the wrong magnetic order, or give one to a crystal that really has none."], "caution": "The crystal's structure or ground state is in some doubt; see the notes after the results.", "structure": {"cell": {"a": 5.331, "b": 6.894, "c": 7.22, "alpha": 61.42, "beta": 72.04, "gamma": 75.95}, "sites": [["Mn", "2i", 0.1606, 0.0947, 0.2698], ["Mn", "2i", 0.1999, 0.0922, 0.7653], ["Mn", "2i", 0.2818, 0.6308, 0.5871], ["Mn", "2i", 0.2904, 0.6316, 0.0852], ["O", "2i", 0.0052, 0.1694, 0.0324], ["O", "2i", 0.0805, 0.378, 0.2658], ["O", "2i", 0.1572, 0.7898, 0.3078], ["O", "2i", 0.2193, 0.9335, 0.5579], ["O", "2i", 0.3588, 0.3517, 0.5786], ["O", "2i", 0.3959, 0.5304, 0.8415], ["O", "2i", 0.4884, 0.8945, 0.8737]], "relaxed_in": "r²SCAN+U (U = 1.7 eV on Mn)", "starting_structure": "a calculated one from the Open Quantum Materials Database"}, "values": {"gap_slope_with_pressure_meV_per_GPa": null, "gap_slope_with_log_volume_eV": null, "least_direct_gap_slope_with_log_volume_eV": null, "log_moment_slope_with_log_volume": 0.29, "hydrostatic_bulk_modulus_GPa": 173}, "ground_state": {"method": "r²SCAN+U", "program": "dft", "energy_above_hull_meV_per_atom": 36, "band_gap_eV": 0.06, "magnetic_order": "ferromagnetic", "kind_of_order_is_decided_in_this_method": false}, "notes_on_the_results": {"notes": ["With 1% less and more volume (steps of 0.01 in ln V), and the shape and atoms relaxed, in the same magnetic order, the pressure changes by +1.78 and −1.68 GPa, which is a bulk modulus of 173 GPa. Each 1% of volume changes a by 0.27%, b by 0.43% and c by 0.49%, and the angles too.", "The r²SCAN+U gap falls under 0.05 eV, which counts as none, when squeezed, so no slope is given. From the squeezed cell to the stretched one, the conduction bands begin 0.024, 0.058 and 0.090 eV above the top of the valence bands.", "The integral of the spin density's size, which is 1.37 μB per atom, changes by −0.28% when squeezed and by +0.30% when stretched, so d ln m/d ln V is 0.29. The net moment doesn't change.", "The remaining notes are on the crystal's structure and ground state.", "Started from a learned potential's guess instead, DFT relaxes the crystal into another form, with space group P-1 and 10.13 Å³ per atom, which is 16 meV per atom lower.", "Another structure of this formula, one built by analogy with a form of V₄O₇, in space group P-1 too, with much the same sites, lies 14 meV per atom below the crystal."]}, "run_times": {"this_property": ["r²SCAN+U relaxation in a fixed cell, 11 runs (22 atoms, 448 k-points, spin-polarised): from 97 s (4 steps) to 6.7 min (6 steps) on 16 vCPUs, summing to 42 min.", "r²SCAN+U single point with band energies, 6 runs (22 atoms, 448 k-points, spin-polarised): from 52 s (bands at 274 k-points) to 3.8 min (bands at 159 k-points) on 16 vCPUs, summing to 12 min.", "Together these used 14 vCPU-hours."]}}